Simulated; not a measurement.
{"material": "amorphous Si₉₀Al₁₀ oxynitride with 67% N", "family": "silicate glasses and oxynitrides", "design": {"base": "Si", "second": "Al", "second_percent": 10, "third": null, "third_percent": 0, "fourth": null, "fourth_percent": 0, "nitrogen": 67}, "nominal_atomic_percent": {"Al": 4.06, "N": 39.77, "O": 19.59, "Si": 36.58}, "method": "One cell of this glass, which learned potentials quenched from the melt and DFT then relaxed. One cell's values scatter about the glass's. Springs kept the hot anions from pairing. So fast a quench leaves more disorder than a real glass has, and the composition may really crystallise or unmix. VASP then calculated the cells in r²SCAN+rVV10 at one k-point, without spin. A cell counts as relaxed if no force is over 0.15 eV/Å. A learned potential proposes how the ions follow a strain or a field, and directions in which it slides are pinned. That can leave one cell's modulus a fifth too high. The moduli are Voigt's averages, an upper bound. Neighbours are counted within 1.32 times the cation's usual distance to its three nearest anions, and their means are over the cations. The mean bond length averages each kind of bond's median. The formation energy is from the elements' crystals and molecules, whose runs had their own cutoff and k-meshes, with no correction. The electrons' responses are plain r²SCAN's. The spectrum is of independent electrons on a finer mesh, with the empty bands raised by HSE06's shift. Tauc's line is fitted where α is 30,000 to 200,000 per cm, and no gap is given where it ends well below the cells' lowest transitions. The index is at 633 nm, from ε∞ in a finite field, with that spectrum's dispersion.", "check_against_measurements": {"summary": "Against measurements on dense films and bulk glasses of oxides and oxynitrides, this method's mean error, and its root-mean-square error in a change, were: density 1% low and 5% (45 cases); Young's modulus 18% low and 21% (29 cases); index 1% high and 3% (34 cases); dielectric constant κ 3% low and 37% (76 cases); Tauc gap 13% low and 23% (31 cases, and 1 with no value). Over amorphous materials of all sorts, they were 1% high and 2% for 50 bond lengths, and 1% high and 13% for 53 coordination numbers. No formation energy or thermal conductivity was compared.", "properties": {"density": {"bar": "met", "least_change_taken_as_resolved": "12%"}, "Young's modulus": {"bar": "missed, with an error in a change of 21% (23% among films), against a bar of 11% and 64% for predicting no change", "least_change_taken_as_resolved": "26%"}, "refractive index": {"bar": "missed, with an error in a change of 4.1% among films, against a bar of 3.5% and 19% for predicting no change", "least_change_taken_as_resolved": "7%"}, "dielectric constant κ": {"bar": "missed, with an error in a change of 37% (45% among films), against a bar of 15% and 90% for predicting no change", "least_change_taken_as_resolved": "45%"}, "Tauc gap": {"bar": "missed, with an error in a change of 23%, against a bar of 9% and 39% for predicting no change", "least_change_taken_as_resolved": "26%"}, "mean bond length": {"bar": "missed, with an error in a change of 2.7% among films, against a bar of 2% and 22% for predicting no change", "least_change_taken_as_resolved": "4%"}, "mean coordination number": {"bar": "missed, with an error in a change of 13% (15% among films), against a bar of 10% and 69% for predicting no change", "least_change_taken_as_resolved": "17%"}}}, "atoms_in_the_cell": {"Al": 4, "N": 40, "O": 20, "Si": 37}, "density_g_per_cm3": 3.058, "youngs_modulus_gpa": 227.736, "mean_coordination": 4.049, "mean_bond_length_angstrom": 1.727, "formation_energy_ev_per_atom": -1.66, "static_dielectric_constant": 8.039, "refractive_index": 1.915, "tauc_gap_ev": 5.047, "bulk_modulus_gpa": 148.042, "shear_modulus_gpa": 91.562, "electronic_dielectric_constant": 3.58, "hse06_gap_between_levels_at_gamma_ev": 4.473, "failures": [], "structure_from_the_learned_potential": {"cubic_cell_side_angstrom": 10.338, "positions_angstrom": {"Al": [[5.076, 8.638, 0.843], [6.149, 3.74, 1.939], [7.44, 6.949, 5.151], [10.296, 3.599, 1.654]], "N": [[3.699, 6.089, 3.897], [8.489, 4.655, 7.85], [5.556, 4.308, 8.081], [7.746, 2.885, 5.769], [1.794, 7.774, 2.746], [6.584, 6.607, 8.609], [6.654, 5.529, 5.981], [1.227, 6.79, 0.041], [1.261, 9.126, 8.752], [3.027, 0.881, 9.754], [5.92, 1.429, 9.369], [3.524, 5.505, 9.302], [9.101, 2.889, 0.398], [4.425, 3.071, 2.664], [1.896, 8.733, 5.81], [1.622, 1.056, 7.046], [1.655, 2.654, 1.555], [7.216, 4.413, 3.352], [8.846, 6.348, 9.941], [9.682, 8.316, 1.331], [9.796, 5.43, 1.945], [2.094, 3.773, 4.099], [9.004, 6.128, 4.651], [3.682, 10.043, 7.282], [6.856, 7.958, 0.743], [5.187, 3.429, 5.31], [7.29, 8.266, 6.444], [3.318, 5.01, 6.494], [2.634, 5.114, 1.524], [7.791, 9.82, 2.841], [3.858, 2.406, 7.597], [6.161, 5.05, 0.488], [10.216, 6.641, 7.342], [10.016, 9.325, 6.543], [0.088, 9.218, 3.771], [0.029, 4.01, 5.972], [0.615, 4.403, 9.396], [0.189, 1.318, 4.744], [1.278, 6.318, 5.012], [6.015, 1.263, 4.066]], "O": [[5.895, 9.2, 8.617], [9.529, 2.324, 7.943], [3.611, 8.32, 10.175], [6.08, 0.775, 6.675], [0.638, 1.427, 9.75], [1.473, 10.186, 1.402], [9.79, 3.56, 3.451], [8.208, 0.252, 5.256], [5.266, 10.105, 1.782], [4.384, 8.636, 4.783], [3.476, 1.416, 4.949], [8.046, 0.07, 7.966], [2.286, 7.197, 7.978], [4.531, 7.465, 7.092], [8.252, 0.071, 0.343], [4.362, 7.548, 2.161], [6.946, 1.929, 1.732], [4.219, 3.222, 10.239], [9.476, 1.238, 2.384], [6.397, 7.277, 3.811]], "Si": [[2.246, 0.131, 8.403], [2.189, 7.941, 9.562], [3.62, 8.763, 6.212], [4.513, 3.754, 6.847], [0.742, 0.189, 5.901], [8.86, 5.045, 3.324], [3.285, 1.23, 6.551], [8.368, 9.547, 6.645], [6.459, 0.391, 8.273], [8.444, 1.507, 1.085], [6.731, 4.153, 4.996], [6.42, 0.495, 2.614], [0.695, 8.98, 2.15], [9.963, 6.708, 0.835], [0.774, 8.186, 7.294], [9.685, 5.591, 8.666], [6.177, 7.932, 7.688], [10.219, 5.756, 5.8], [2.012, 5.24, 10.196], [2.801, 3.582, 2.43], [4.359, 1.894, 9.262], [9.007, 3.369, 6.832], [6.897, 5.241, 7.614], [1.189, 7.94, 4.365], [9.277, 0.23, 3.712], [2.965, 6.568, 2.389], [3.503, 6.14, 7.716], [4.648, 2.296, 4.163], [1.775, 1.248, 0.581], [6.958, 1.384, 5.477], [7.124, 6.469, 10.258], [8.102, 9.033, 1.296], [0.546, 3.04, 4.617], [4.964, 4.567, 9.692], [2.626, 5.239, 4.922], [4.84, 7.386, 3.796], [10.134, 2.773, 9.387]]}}, "structure_relaxed_by_dft": {"cubic_cell_side_angstrom": 10.325, "positions_angstrom": {"Al": [[5.068, 8.628, 0.837], [6.137, 3.724, 1.934], [7.426, 6.945, 5.142], [10.27, 3.569, 1.667]], "N": [[3.705, 6.075, 3.882], [8.47, 4.649, 7.839], [5.543, 4.301, 8.07], [7.734, 2.888, 5.759], [1.796, 7.759, 2.738], [6.571, 6.602, 8.604], [6.633, 5.532, 5.972], [1.223, 6.772, 0.038], [1.253, 9.106, 8.746], [3.032, 0.88, 9.751], [5.932, 1.445, 9.375], [3.521, 5.51, 9.295], [9.088, 2.881, 0.385], [4.422, 3.059, 2.655], [1.888, 8.712, 5.814], [1.614, 1.056, 7.047], [1.647, 2.649, 1.557], [7.202, 4.413, 3.343], [8.832, 6.325, 9.935], [9.674, 8.299, 1.324], [9.794, 5.411, 1.943], [2.09, 3.773, 4.088], [8.993, 6.13, 4.645], [3.674, 10.03, 7.27], [6.851, 7.946, 0.747], [5.176, 3.423, 5.302], [7.272, 8.262, 6.434], [3.307, 5.002, 6.488], [2.635, 5.103, 1.518], [7.794, 9.811, 2.838], [3.859, 2.395, 7.591], [6.158, 5.033, 0.487], [10.199, 6.634, 7.333], [9.997, 9.304, 6.529], [0.101, 9.213, 3.764], [0.03, 4.013, 5.966], [0.617, 4.39, 9.367], [0.179, 1.327, 4.741], [1.282, 6.316, 5.003], [6.006, 1.254, 4.069]], "O": [[5.882, 9.195, 8.614], [9.516, 2.313, 7.924], [3.615, 8.304, 10.152], [6.082, 0.786, 6.682], [0.646, 1.42, 9.73], [1.474, 10.167, 1.392], [9.769, 3.558, 3.455], [8.2, 0.256, 5.252], [5.255, 10.093, 1.779], [4.372, 8.62, 4.77], [3.46, 1.416, 4.942], [8.044, 0.063, 7.968], [2.284, 7.185, 7.959], [4.528, 7.455, 7.083], [8.238, 0.065, 0.334], [4.362, 7.54, 2.15], [6.934, 1.925, 1.737], [4.2, 3.222, 10.221], [9.464, 1.249, 2.374], [6.4, 7.278, 3.792]], "Si": [[2.231, 0.129, 8.41], [2.186, 7.922, 9.552], [3.612, 8.759, 6.199], [4.499, 3.748, 6.838], [0.725, 0.203, 5.909], [8.841, 5.049, 3.315], [3.272, 1.227, 6.547], [8.354, 9.537, 6.638], [6.46, 0.397, 8.279], [8.426, 1.503, 1.072], [6.714, 4.154, 4.987], [6.411, 0.488, 2.618], [0.701, 8.962, 2.144], [9.954, 6.692, 0.834], [0.772, 8.172, 7.285], [9.671, 5.582, 8.653], [6.171, 7.927, 7.685], [10.209, 5.755, 5.792], [2.007, 5.221, 10.18], [2.8, 3.578, 2.425], [4.362, 1.89, 9.253], [8.994, 3.369, 6.822], [6.881, 5.235, 7.606], [1.197, 7.937, 4.358], [9.277, 0.234, 3.703], [2.965, 6.559, 2.376], [3.505, 6.131, 7.707], [4.637, 2.288, 4.158], [1.78, 1.245, 0.584], [6.95, 1.387, 5.474], [7.115, 6.457, 10.251], [8.096, 9.019, 1.29], [0.547, 3.044, 4.614], [4.954, 4.566, 9.681], [2.624, 5.236, 4.913], [4.839, 7.374, 3.783], [10.123, 2.765, 9.366]]}}, "run_times": ["melt and quench on the learned potential PET-MAD-S 1.6 (with VASP's single points, to correct its pressure), 6 runs (98 to 101 atoms): 3,568 to 6,282 s each on 4 vCPUs (AMD EPYC, Intel Xeon).", "r²SCAN+rVV10 relaxation in VASP, 6 runs (98 to 101 atoms): 258 to 2,233 s each on 16 vCPUs (AMD EPYC).", "r²SCAN response to a field in VASP, 4 runs (101 atoms): 856 to 1,073 s each on 16 vCPUs (AMD EPYC).", "r²SCAN+rVV10 force constants in VASP, 4 runs (101 atoms): 381 to 895 s each on 16 vCPUs (AMD EPYC).", "r²SCAN+rVV10 elastic constants in VASP, 6 runs (98 to 101 atoms): 497 to 1,211 s each on 16 vCPUs (AMD EPYC, Intel Xeon).", "HSE06 levels in VASP, 4 runs (101 atoms): 73 to 126 s each on 16 vCPUs (AMD EPYC, Intel Xeon).", "r²SCAN optical spectrum in VASP, 4 runs (101 atoms): 332 to 552 s each on 16 vCPUs (AMD EPYC, Intel Xeon)."]}